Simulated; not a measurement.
{"formula": "Ir4Ge5", "space_group": "P2_1/m", "property": "electric field gradients and quadrupole couplings", "method": {"name": "r²SCAN", "program": "dft", "known_error": "These runs use's own PAW data, which differ from the ground state's."}, "notes": ["The gradients are for atoms at rest. Vzz is the tensor's principal value of largest size. A coupling is the size of eQVzz/h, for the isotope's tabulated quadrupole moment Q (Stone, IAEA, INDC(NDS)-0833, 2021). A site's number counts its element's sites in the structure's order.", "Spin–orbit coupling is left out, which can move the gradients at and beside Ir. In our tests it moved some heavy elements' by next to nothing, and Bi's in Bi₂Se₃ by over half."], "caution": "Some of these results are doubtful; see the notes after them.", "values": {"sites": {"Ir1": {"Vzz_1e21_V_per_m2": 14.4, "asymmetry": 0.8, "Vzz_axis": "along b", "isotope": "191Ir", "quadrupole_coupling_size_MHz": 283, "highest_NQR_line_MHz": 156}, "Ir2": {"Vzz_1e21_V_per_m2": -17.6, "asymmetry": 0.51, "Vzz_axis": "at 14° to its shortest bond (to Ge)", "isotope": "191Ir", "quadrupole_coupling_size_MHz": 348, "highest_NQR_line_MHz": 181}, "Ir3": {"Vzz_1e21_V_per_m2": 14.1, "asymmetry": 0.48, "Vzz_axis": "along b", "isotope": "191Ir", "quadrupole_coupling_size_MHz": 279, "highest_NQR_line_MHz": 145}, "Ir4": {"Vzz_1e21_V_per_m2": 16.5, "asymmetry": 0.44, "Vzz_axis": "along b", "isotope": "191Ir", "quadrupole_coupling_size_MHz": 326, "highest_NQR_line_MHz": 168}, "Ge1": {"Vzz_1e21_V_per_m2": -12.2, "asymmetry": 0.74, "isotope": "73Ge", "quadrupole_coupling_size_MHz": 57.7, "highest_NQR_line_MHz": 9.17}, "Ge2": {"Vzz_1e21_V_per_m2": 14.7, "asymmetry": 0.77, "isotope": "73Ge", "quadrupole_coupling_size_MHz": 69.6, "highest_NQR_line_MHz": 11.0}, "Ge3": {"Vzz_1e21_V_per_m2": -4.71, "asymmetry": 0.89, "isotope": "73Ge", "quadrupole_coupling_size_MHz": 22.3, "highest_NQR_line_MHz": 3.47}, "Ge4": {"Vzz_1e21_V_per_m2": 10.8, "asymmetry": 0.73, "isotope": "73Ge", "quadrupole_coupling_size_MHz": 51.4, "highest_NQR_line_MHz": 8.18}, "Ge5": {"Vzz_1e21_V_per_m2": -8.17, "asymmetry": 0.96, "isotope": "73Ge", "quadrupole_coupling_size_MHz": 38.7, "highest_NQR_line_MHz": 5.94}}}, "structure": {"cell": {"a": 6.077, "b": 3.755, "c": 12.753, "beta": 100.44}, "sites": [["Ir", "2e", 0.1066, 0.25, 0.2743], ["Ir", "2e", 0.214, 0.25, 0.05], ["Ir", "2e", 0.2852, 0.25, 0.7298], ["Ir", "2e", 0.2989, 0.25, 0.5017], ["Ge", "2e", 0.0204, 0.25, 0.8592], ["Ge", "2e", 0.4723, 0.25, 0.2271], ["Ge", "2e", 0.4966, 0.25, 0.9221], ["Ge", "2e", 0.6504, 0.25, 0.6307], ["Ge", "2e", 0.8849, 0.25, 0.4199]], "relaxed_in": "r²SCAN", "starting_structure": "a guess, made by putting other elements into another crystal's structure, and relaxing or resizing it with learned potentials"}, "ground_state": {"method": "r²SCAN", "program": "dft", "energy_above_hull_meV_per_atom": 53, "magnetic_order": "none"}, "notes_on_the_results": {"notes": ["By Löwdin's projections in the DFT code, Ir1's d orbitals hold 8.10 electrons, and dxy + dx²−y² − (dxz + dyz)/2 − dz² is −0.07, with z along the axis of Vzz; Ir2's d orbitals hold 8.10 electrons, and dxy + dx²−y² − (dxz + dyz)/2 − dz² is 0.00, with z along the axis of Vzz; Ir4's d orbitals hold 8.12 electrons, and dxy + dx²−y² − (dxz + dyz)/2 − dz² is 0.00, with z along the axis of Vzz. These counts move charge from anions to cations, so they compare only between sites with like neighbours, and to about 0.03 electron. A positive imbalance makes Vzz more positive, but uneven p orbitals, which aren't counted, often outweigh it.", "The gradient at Ir1, Ir2, Ir3 and Ir4 is less sure than the known error says.", "At Ge1, Ge2, Ge3, Ge4 and Ge5, a coarser mesh of k-points may change the gradient by up to a quarter, or by 0.04 × 10²¹ V/m² where it is small.", "Where the asymmetry is near 1, Vzz's sign and axis say little.", "The remaining notes are on the crystal's structure and ground state.", "The crystal lies 53 meV per atom above another structure of this formula, one from the Materials Project in space group P-4c2."]}, "run_times": {"this_property": ["r²SCAN single point with electric field gradients (18 atoms, 648 k-points): 78 s on 16 vCPUs (Intel Xeon).", "r²SCAN single point with electric field gradients on a coarser k-mesh as a check (18 atoms, 336 k-points): 2.8 min on 4 vCPUs (Intel Xeon).", "r²SCAN single point (18 atoms, 336 k-points): 41 s on 16 vCPUs (AMD EPYC).", "Together these used 43 vCPU-minutes."]}}